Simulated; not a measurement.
{"formula": "SrMgN", "space_group": "Cmcm", "property": "electric field gradients and quadrupole couplings", "method": {"name": "r²SCAN+rVV10", "program": "dft", "known_error": "In our tests on 74 crystals, 83 quadrupole couplings of various elements lay typically 10% from the measured ones, and within 25% four times in five, though small ones can be far off."}, "notes": ["The gradients are for atoms at rest. Vzz is the tensor's principal value of largest size. A coupling is the size of eQVzz/h, for the isotope's tabulated quadrupole moment Q (Stone, IAEA, INDC(NDS)-0833, 2021)."], "caution": "Some of these results are doubtful; see the notes after them.", "values": {"sites": {"Sr": {"Vzz_1e21_V_per_m2": 10.3, "asymmetry": 0.55, "isotope": "87Sr", "quadrupole_coupling_size_MHz": 76.3, "highest_NQR_line_MHz": 12.4}, "Mg": {"Vzz_1e21_V_per_m2": -1.82, "asymmetry": 0.81, "isotope": "25Mg", "quadrupole_coupling_size_MHz": 8.74, "highest_NQR_line_MHz": 2.38}, "N": {"Vzz_1e21_V_per_m2": 2.25, "asymmetry": 0.49, "Vzz_axis": "along c", "isotope": "14N", "quadrupole_coupling_size_MHz": 1.11, "highest_NQR_line_MHz": 0.971}}}, "structure": {"cell": {"a": 3.532, "b": 18.542, "c": 4.091}, "sites": [["Sr", "4c", 0, 0.1011, 0.25], ["Mg", "4c", 0, 0.2682, 0.25], ["N", "4c", 0, 0.6982, 0.25]], "relaxed_in": "r²SCAN+rVV10", "starting_structure": "a calculated one from the Alexandria database"}, "ground_state": {"method": "r²SCAN+rVV10", "program": "dft", "energy_above_hull_meV_per_atom": 22, "magnetic_order": "none"}, "notes_on_the_results": {"notes": ["By Löwdin's projections, N's p orbital along the axis of Vzz holds 1.53 electrons, and the two across it 1.61 each on average. These counts move charge from anions to cations, so they compare only between sites with like neighbours, and to about 0.03 electron. In our tests an imbalance of under 0.2 electron followed the gradient poorly.", "At Sr and Mg, a coarser mesh of k-points may change the gradient by up to a quarter, or by 0.04 × 10²¹ V/m² where it is small.", "Where the asymmetry is near 1, Vzz's sign and axis say little."]}, "run_times": {"this_property": ["r²SCAN+rVV10 single point with electric field gradients, 2 runs (6 atoms): 9 s (1,440 k-points) and 14 s (3,000 k-points) on 16 vCPUs (AMD EPYC).", "r²SCAN+rVV10 single point (6 atoms, 640 k-points): 20 s on 4 vCPUs (AMD EPYC).", "Together these used 7.5 vCPU-minutes."]}}